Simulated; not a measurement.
{"formula": "Bi3FeMo2O12", "space_group": "C2/c", "property": "infrared spectrum", "method": {"name": "r²SCAN+U (U = 2.5 eV on Fe and 2.7 eV on Mo), from the harmonic vibrations at Γ and the Born charges, with those charges from Berry phases, and with the electronic permittivity in HSE06", "program": "dft", "known_error": "In our tests of r²SCAN on 200 measured infrared and Raman lines of 41 crystals, half of the frequencies were within 1.6% and nine in ten within 7%, soft ones worst, but no intensity was compared with a measurement; none of those tests was on a magnet."}, "notes": ["In our tests HSE06's electronic permittivity was 5% below the measured one in MnO, and 7 to 25% below PBEsol+U's in four oxides.", "By symmetry, the optical modes are 26Ag + 28Bg, seen in Raman spectra alone; and 25Au + 26Bu, seen in infrared spectra alone.", "Only a few kinds of bond are examined in naming a mode's motion, so it may also stretch others.", "The magnetic order has less symmetry than the atoms, and the modes are averaged over its domains, so any splitting that it causes is left out.", "The lines are at their harmonic, transverse frequencies. Stability away from Γ wasn't calculated. Intensities are areas, averaged over directions and for a mole of the formula as it's written. A relative one has the largest as 100, and is null where symmetry forbids the line. Brackets give the direction of the field that is absorbed. Only the main shares of the kinetic energy are given.", "The values leave out spin–orbit coupling.", "The remaining notes are on the crystal's structure and ground state.", "In our tests on oxides, the gap in r²SCAN with a U missed measured ones by 0.5 eV on average, and was about as often too wide as too narrow.", "With spin–orbit coupling a gap in r²SCAN+U is usually too narrow, so it needn't be nearer the real one than the gap without.", "r²SCAN+U can choose the wrong magnetic order, or give one to a crystal that really has none."], "caution": "Some of these results are doubtful; see the notes after them.", "values": {"infrared_active_lines": 51, "strongest_line_cm-1": 720, "its_intensity_km_per_mol": 3346, "total_intensity_km_per_mol": 20812, "highest_polar_longitudinal_frequency_cm-1": 909, "lines": [{"frequency_cm-1": 48, "symmetry": "Bg", "relative_intensity": null, "raman_active": true, "kinetic_energy": "Bi 89%"}, {"frequency_cm-1": 58, "symmetry": "Ag", "relative_intensity": null, "raman_active": true, "kinetic_energy": "Bi 78%"}, {"frequency_cm-1": 65, "symmetry": "Bu (⊥ b)", "relative_intensity": 0, "raman_active": false, "kinetic_energy": "Bi 73%"}, {"frequency_cm-1": 66, "symmetry": "Bg", "relative_intensity": null, "raman_active": true, "kinetic_energy": "Bi 78%"}, {"frequency_cm-1": 67, "symmetry": "Ag", "relative_intensity": null, "raman_active": true, "kinetic_energy": "Bi 91%"}, {"frequency_cm-1": 73, "symmetry": "Au (∥ b)", "relative_intensity": 0, "raman_active": false, "kinetic_energy": "Bi 87%"}, {"frequency_cm-1": 74, "symmetry": "Bu (⊥ b)", "relative_intensity": 0, "raman_active": false, "kinetic_energy": "Bi 59%, Mo 23%"}, {"frequency_cm-1": 76, "symmetry": "Au (∥ b)", "relative_intensity": 10, "raman_active": false, "kinetic_energy": "Bi 40%, Mo 29%, O 29%"}, {"frequency_cm-1": 77, "symmetry": "Bu (⊥ b)", "relative_intensity": 10, "raman_active": false, "kinetic_energy": "Mo 42%, O 37%, Bi 20%"}, {"frequency_cm-1": 78, "symmetry": "Bg", "relative_intensity": null, "raman_active": true, "kinetic_energy": "Bi 60%, Mo 24%, O 15%"}, {"frequency_cm-1": 80, "symmetry": "Ag", "relative_intensity": null, "raman_active": true, "kinetic_energy": "Mo 62%, O 26%"}, {"frequency_cm-1": 84, "symmetry": "Bg", "relative_intensity": null, "raman_active": true, "kinetic_energy": "Mo 38%, Bi 36%, O 25%"}, {"frequency_cm-1": 86, "symmetry": "Au (∥ b)", "relative_intensity": 1, "raman_active": false, "kinetic_energy": "Bi 35%, Mo 32%, O 25%"}, {"frequency_cm-1": 88, "symmetry": "Bu (⊥ b)", "relative_intensity": 0, "raman_active": false, "kinetic_energy": "Bi 51%, Mo 25%, O 19%"}, {"frequency_cm-1": 91, "symmetry": "Ag", "relative_intensity": null, "raman_active": true, "kinetic_energy": "Mo 57%, O 36%"}, {"frequency_cm-1": 97, "symmetry": "Bg", "relative_intensity": null, "raman_active": true, "kinetic_energy": "Bi 89%"}, {"frequency_cm-1": 99, "symmetry": "Ag", "relative_intensity": null, "raman_active": true, "kinetic_energy": "Bi 67%"}, {"frequency_cm-1": 104, "symmetry": "Bu (⊥ b)", "relative_intensity": 4, "raman_active": false, "kinetic_energy": "O 71%, Bi 26%"}, {"frequency_cm-1": 104, "symmetry": "Bg", "relative_intensity": null, "raman_active": true, "kinetic_energy": "Bi 82%"}, {"frequency_cm-1": 112, "symmetry": "Ag", "relative_intensity": null, "raman_active": true, "kinetic_energy": "O 51%, Mo 31%"}, {"frequency_cm-1": 113, "symmetry": "Au (∥ b)", "relative_intensity": 1, "raman_active": false, "kinetic_energy": "Bi 47%, O 31%, Mo 17%"}, {"frequency_cm-1": 113, "symmetry": "Bu (⊥ b)", "relative_intensity": 16, "raman_active": false, "kinetic_energy": "O 44%, Bi 32%, Mo 24%"}, {"frequency_cm-1": 120, "symmetry": "Au (∥ b)", "relative_intensity": 0, "raman_active": false, "kinetic_energy": "Bi 68%, Mo 19%"}, {"frequency_cm-1": 121, "symmetry": "Bg", "relative_intensity": null, "raman_active": true, "kinetic_energy": "O 70%, Mo 16%"}, {"frequency_cm-1": 126, "symmetry": "Bu (⊥ b)", "relative_intensity": 3, "raman_active": false, "kinetic_energy": "O 73%"}, {"frequency_cm-1": 128, "symmetry": "Bg", "relative_intensity": null, "raman_active": true, "kinetic_energy": "Mo 48%, O 37%"}, {"frequency_cm-1": 129, "symmetry": "Au (∥ b)", "relative_intensity": 3, "raman_active": false, "kinetic_energy": "Mo 47%, O 31%, Bi 21%"}, {"frequency_cm-1": 130, "symmetry": "Ag", "relative_intensity": null, "raman_active": true, "kinetic_energy": "Bi 76%, O 17%"}, {"frequency_cm-1": 141, "symmetry": "Bg", "relative_intensity": null, "raman_active": true, "kinetic_energy": "O 52%, Mo 37%"}, {"frequency_cm-1": 148, "symmetry": "Bu (⊥ b)", "relative_intensity": 9, "raman_active": false, "kinetic_energy": "O 49%, Bi 39%"}, {"frequency_cm-1": 156, "symmetry": "Au (∥ b)", "relative_intensity": 0, "raman_active": false, "kinetic_energy": "O 74%"}, {"frequency_cm-1": 160, "symmetry": "Bu (⊥ b)", "relative_intensity": 5, "raman_active": false, "kinetic_energy": "O 84%"}, {"frequency_cm-1": 164, "symmetry": "Ag", "relative_intensity": null, "raman_active": true, "kinetic_energy": "O 70%, Bi 18%"}, {"frequency_cm-1": 172, "symmetry": "Ag", "relative_intensity": null, "raman_active": true, "kinetic_energy": "O 72%, Bi 15%"}, {"frequency_cm-1": 182, "symmetry": "Bg", "relative_intensity": null, "raman_active": true, "kinetic_energy": "O 55%, Fe 28%"}, {"frequency_cm-1": 184, "symmetry": "Au (∥ b)", "relative_intensity": 2, "raman_active": false, "kinetic_energy": "O 51%, Fe 31%"}, {"frequency_cm-1": 184, "symmetry": "Bu (⊥ b)", "relative_intensity": 3, "raman_active": false, "kinetic_energy": "O 76%, Bi 17%"}, {"frequency_cm-1": 194, "symmetry": "Au (∥ b)", "relative_intensity": 0, "raman_active": false, "kinetic_energy": "O 69%"}, {"frequency_cm-1": 196, "symmetry": "Ag", "relative_intensity": null, "raman_active": true, "kinetic_energy": "O 76%"}, {"frequency_cm-1": 198, "symmetry": "Bu (⊥ b)", "relative_intensity": 6, "raman_active": false, "kinetic_energy": "O 93%"}, {"frequency_cm-1": 201, "symmetry": "Bg", "relative_intensity": null, "raman_active": true, "kinetic_energy": "O 85%"}, {"frequency_cm-1": 205, "symmetry": "Ag", "relative_intensity": null, "raman_active": true, "kinetic_energy": "O 86%"}, {"frequency_cm-1": 210, "symmetry": "Bg", "relative_intensity": null, "raman_active": true, "kinetic_energy": "O 90%"}, {"frequency_cm-1": 219, "symmetry": "Au (∥ b)", "relative_intensity": 15, "raman_active": false, "kinetic_energy": "O 85%"}, {"frequency_cm-1": 224, "symmetry": "Bg", "relative_intensity": null, "raman_active": true, "kinetic_energy": "O 74%, Fe 15%"}, {"frequency_cm-1": 226, "symmetry": "Au (∥ b)", "relative_intensity": 0, "raman_active": false, "kinetic_energy": "O 84%"}, {"frequency_cm-1": 231, "symmetry": "Bu (⊥ b)", "relative_intensity": 4, "raman_active": false, "kinetic_energy": "Fe 64%, O 22%"}, {"frequency_cm-1": 234, "symmetry": "Ag", "relative_intensity": null, "raman_active": true, "kinetic_energy": "O 72%"}, {"frequency_cm-1": 250, "symmetry": "Au (∥ b)", "relative_intensity": 7, "raman_active": false, "kinetic_energy": "O 94%"}, {"frequency_cm-1": 253, "symmetry": "Bu (⊥ b)", "relative_intensity": 0, "raman_active": false, "kinetic_energy": "Fe 55%, O 28%, Bi 15%"}, {"frequency_cm-1": 259, "symmetry": "Bg", "relative_intensity": null, "raman_active": true, "kinetic_energy": "Fe 53%, O 40%"}, {"frequency_cm-1": 285, "symmetry": "Ag", "relative_intensity": null, "raman_active": true, "kinetic_energy": "O 86%"}, {"frequency_cm-1": 290, "symmetry": "Bg", "relative_intensity": null, "raman_active": true, "kinetic_energy": "O 66%, Fe 27%"}, {"frequency_cm-1": 291, "symmetry": "Au (∥ b)", "relative_intensity": 0, "raman_active": false, "kinetic_energy": "O 90%"}, {"frequency_cm-1": 299, "symmetry": "Bg", "relative_intensity": null, "raman_active": true, "kinetic_energy": "O 93%"}, {"frequency_cm-1": 299, "symmetry": "Bu (⊥ b)", "relative_intensity": 10, "raman_active": false, "kinetic_energy": "O 82%, Mo 16%"}, {"frequency_cm-1": 300, "symmetry": "Bu (⊥ b)", "relative_intensity": 9, "raman_active": false, "kinetic_energy": "O 94%"}, {"frequency_cm-1": 306, "symmetry": "Ag", "relative_intensity": null, "raman_active": true, "kinetic_energy": "O 92%"}, {"frequency_cm-1": 314, "symmetry": "Bu (⊥ b)", "relative_intensity": 13, "raman_active": false, "kinetic_energy": "O 89%"}, {"frequency_cm-1": 317, "symmetry": "Ag", "relative_intensity": null, "raman_active": true, "kinetic_energy": "O 89%"}, {"frequency_cm-1": 329, "symmetry": "Bg", "relative_intensity": null, "raman_active": true, "kinetic_energy": "O 90%"}, {"frequency_cm-1": 335, "symmetry": "Bu (⊥ b)", "relative_intensity": 1, "raman_active": false, "kinetic_energy": "O 90%"}, {"frequency_cm-1": 342, "symmetry": "Au (∥ b)", "relative_intensity": 0, "raman_active": false, "kinetic_energy": "O 97%"}, {"frequency_cm-1": 353, "symmetry": "Ag", "relative_intensity": null, "raman_active": true, "kinetic_energy": "O 96%"}, {"frequency_cm-1": 357, "symmetry": "Au (∥ b)", "relative_intensity": 0, "raman_active": false, "kinetic_energy": "O 97%"}, {"frequency_cm-1": 359, "symmetry": "Ag", "relative_intensity": null, "raman_active": true, "kinetic_energy": "O 97%"}, {"frequency_cm-1": 362, "symmetry": "Bg", "relative_intensity": null, "raman_active": true, "kinetic_energy": "O 98%"}, {"frequency_cm-1": 363, "symmetry": "Bu (⊥ b)", "relative_intensity": 1, "raman_active": false, "kinetic_energy": "O 98%"}, {"frequency_cm-1": 374, "symmetry": "Bg", "relative_intensity": null, "raman_active": true, "kinetic_energy": "O 93%"}, {"frequency_cm-1": 385, "symmetry": "Bg", "relative_intensity": null, "raman_active": true, "kinetic_energy": "O 93%"}, {"frequency_cm-1": 386, "symmetry": "Au (∥ b)", "relative_intensity": 5, "raman_active": false, "kinetic_energy": "O 96%"}, {"frequency_cm-1": 389, "symmetry": "Au (∥ b)", "relative_intensity": 0, "raman_active": false, "kinetic_energy": "O 91%"}, {"frequency_cm-1": 394, "symmetry": "Ag", "relative_intensity": null, "raman_active": true, "kinetic_energy": "O 95%"}, {"frequency_cm-1": 400, "symmetry": "Bu (⊥ b)", "relative_intensity": 32, "raman_active": false, "kinetic_energy": "O 93%"}, {"frequency_cm-1": 402, "symmetry": "Ag", "relative_intensity": null, "raman_active": true, "kinetic_energy": "O 96%"}, {"frequency_cm-1": 406, "symmetry": "Bg", "relative_intensity": null, "raman_active": true, "kinetic_energy": "O 93%"}, {"frequency_cm-1": 408, "symmetry": "Bu (⊥ b)", "relative_intensity": 17, "raman_active": false, "kinetic_energy": "O 97%"}, {"frequency_cm-1": 425, "symmetry": "Ag", "relative_intensity": null, "raman_active": true, "kinetic_energy": "O 98%"}, {"frequency_cm-1": 440, "symmetry": "Au (∥ b)", "relative_intensity": 24, "raman_active": false, "kinetic_energy": "O 98%"}, {"frequency_cm-1": 481, "symmetry": "Bg", "relative_intensity": null, "raman_active": true, "kinetic_energy": "O 97%"}, {"frequency_cm-1": 498, "symmetry": "Au (∥ b)", "relative_intensity": 19, "raman_active": false, "kinetic_energy": "O 94%"}, {"frequency_cm-1": 523, "symmetry": "Bu (⊥ b)", "relative_intensity": 42, "raman_active": false, "kinetic_energy": "O 85%"}, {"frequency_cm-1": 524, "symmetry": "Bg", "relative_intensity": null, "raman_active": true, "kinetic_energy": "O 83%, Fe 15%"}, {"frequency_cm-1": 530, "symmetry": "Ag", "relative_intensity": null, "raman_active": true, "kinetic_energy": "O 88%"}, {"frequency_cm-1": 533, "symmetry": "Au (∥ b)", "relative_intensity": 18, "raman_active": false, "kinetic_energy": "O 92%"}, {"frequency_cm-1": 547, "symmetry": "Bu (⊥ b)", "relative_intensity": 61, "raman_active": false, "kinetic_energy": "O 81%, Fe 17%"}, {"frequency_cm-1": 549, "symmetry": "Bg", "relative_intensity": null, "raman_active": true, "kinetic_energy": "O 88%"}, {"frequency_cm-1": 633, "symmetry": "Au (∥ b)", "relative_intensity": 0, "raman_active": false, "kinetic_energy": "O 100%"}, {"frequency_cm-1": 640, "symmetry": "Ag", "relative_intensity": null, "raman_active": true, "kinetic_energy": "O 98%"}, {"frequency_cm-1": 693, "symmetry": "Bg", "relative_intensity": null, "raman_active": true, "kinetic_energy": "O 79%, Mo 20%", "motion": "stretches Mo–O"}, {"frequency_cm-1": 720, "symmetry": "Bu (⊥ b)", "relative_intensity": 100, "raman_active": false, "kinetic_energy": "O 79%, Mo 20%", "motion": "stretches Mo–O"}, {"frequency_cm-1": 729, "symmetry": "Ag", "relative_intensity": null, "raman_active": true, "kinetic_energy": "O 79%, Mo 21%", "motion": "stretches Mo–O"}, {"frequency_cm-1": 747, "symmetry": "Au (∥ b)", "relative_intensity": 22, "raman_active": false, "kinetic_energy": "O 82%, Mo 18%", "motion": "stretches Mo–O"}, {"frequency_cm-1": 770, "symmetry": "Bg", "relative_intensity": null, "raman_active": true, "kinetic_energy": "O 78%, Mo 22%", "motion": "stretches Mo–O"}, {"frequency_cm-1": 775, "symmetry": "Au (∥ b)", "relative_intensity": 7, "raman_active": false, "kinetic_energy": "O 77%, Mo 23%", "motion": "stretches Mo–O"}, {"frequency_cm-1": 784, "symmetry": "Ag", "relative_intensity": null, "raman_active": true, "kinetic_energy": "O 79%, Mo 21%", "motion": "stretches Mo–O"}, {"frequency_cm-1": 792, "symmetry": "Au (∥ b)", "relative_intensity": 38, "raman_active": false, "kinetic_energy": "O 81%, Mo 19%", "motion": "stretches Mo–O"}, {"frequency_cm-1": 807, "symmetry": "Bu (⊥ b)", "relative_intensity": 84, "raman_active": false, "kinetic_energy": "O 78%, Mo 22%", "motion": "stretches Mo–O"}, {"frequency_cm-1": 819, "symmetry": "Bu (⊥ b)", "relative_intensity": 6, "raman_active": false, "kinetic_energy": "O 80%, Mo 19%", "motion": "stretches Mo–O"}, {"frequency_cm-1": 836, "symmetry": "Bg", "relative_intensity": null, "raman_active": true, "kinetic_energy": "O 79%, Mo 21%", "motion": "stretches Mo–O"}, {"frequency_cm-1": 875, "symmetry": "Ag", "relative_intensity": null, "raman_active": true, "kinetic_energy": "O 80%, Mo 20%", "motion": "stretches Mo–O"}, {"frequency_cm-1": 887, "symmetry": "Ag", "relative_intensity": null, "raman_active": true, "kinetic_energy": "O 97%", "motion": "stretches Mo–O"}, {"frequency_cm-1": 892, "symmetry": "Bg", "relative_intensity": null, "raman_active": true, "kinetic_energy": "O 98%", "motion": "stretches Mo–O"}, {"frequency_cm-1": 895, "symmetry": "Bu (⊥ b)", "relative_intensity": 6, "raman_active": false, "kinetic_energy": "O 97%", "motion": "stretches Mo–O"}, {"frequency_cm-1": 899, "symmetry": "Au (∥ b)", "relative_intensity": 0, "raman_active": false, "kinetic_energy": "O 97%", "motion": "stretches Mo–O"}]}, "structure": {"cell": {"a": 16.95, "b": 11.656, "c": 5.283, "beta": 107.41}, "sites": [["Bi", "4e", 0, 0.1537, 0.25], ["Bi", "8f", 0.1515, 0.3873, 0.4071], ["Fe", "4e", 0, 0.6198, 0.25], ["Mo", "8f", 0.1684, 0.1275, 0.924], ["O", "8f", 0.0497, 0.2953, 0.5277], ["O", "8f", 0.0876, 0.4583, 0.0056], ["O", "8f", 0.092, 0.0464, 0.6963], ["O", "8f", 0.1153, 0.2089, 0.1178], ["O", "8f", 0.2171, 0.2123, 0.74], ["O", "8f", 0.2464, 0.0415, 0.1423]], "relaxed_in": "r²SCAN+U (U = 2.5 eV on Fe and 2.7 eV on Mo)", "starting_structure": "a calculated one from the Materials Project"}, "ground_state": {"method": "r²SCAN+U", "program": "dft", "energy_above_hull_meV_per_atom": 0, "magnetic_order": "antiferromagnetic"}, "notes_on_the_results": {"notes": ["The second strongest line, at 807 cm⁻¹, is 84% as strong as the strongest, so a small error could make them change places.", "The Born charges, as means over directions and each element's atoms, are 5.01 for Bi, 3.47 for Fe, 5.36 for Mo and −2.44 for O. A line's dipole needn't follow from the mean Born charges, since their principal values run from 2.62 to 4.13 for Fe and from −5.37 to −0.90 for O.", "The remaining notes are on the crystal's structure and ground state.", "The ground state's band edges weren't searched for again with spin–orbit coupling, so its gap with that may be too wide."]}, "run_times": {"this_property": ["r²SCAN+U finite-difference Γ-point phonons with their ground state (72 atoms, 3×3×3 k-mesh, spin-polarised): 8.9 h on 16 vCPUs (AMD EPYC).", "r²SCAN+U single point with Berry-phase polarisation, 109 runs (72 atoms, 3×3×3 k-mesh, spin-polarised): 12 to 57 min each on 16 vCPUs, summing to 38 h.", "HSE06 single point (72 atoms, 8 k-points, spin-polarised): 3.6 min on 16 vCPUs (AMD EPYC).", "HSE06 DFPT permittivity and Born charges with their ground state (72 atoms, 8 k-points, spin-polarised): 13 h on 32 vCPUs (Intel Xeon).", "Together these used 1169 vCPU-hours."]}}